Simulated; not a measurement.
{"formula": "Y3AgS", "space_group": "Pnma", "property": "relaxed structure and formation energy", "method": {"name": "r²SCAN+rVV10", "program": "dft"}, "notes": ["A learned potential took the relaxation's first steps, and DFT finished it. No distortion of lower symmetry was looked for, except any that an order of spins or orbitals brings, so the crystal may be unstable against one.", "The hull is built from a list of measured and predicted phases of these elements, in the same method. Most of those were relaxed by a learned potential and then loosely by DFT, which in a few left the potential's cell as it was.", "In our tests the cohesive energies of 22 transition metals missed by 0.4 eV per atom on average, and a compound carries its elements' errors in proportion.", "The states at the Fermi level are averaged over about 0.1 eV.", "A label such as Y1 counts that element's sites, in the structure's order.", "The formation energy is relative to hcp Y (ferromagnetic in r²SCAN+rVV10, unlike the real metal; the moments lower that metal by about 40 meV per Y atom), fcc Ag and orthorhombic S₈.", "Our list of phases has no other structure of this formula, so none was compared."], "structure": {"cell": {"a": 8.97, "b": 3.83, "c": 14.699}, "sites": [["Y", "4c", 0.0122, 0.25, 0.1086], ["Y", "4c", 0.1619, 0.25, 0.5439], ["Y", "4c", 0.3176, 0.25, 0.7901], ["Ag", "4c", 0.4074, 0.25, 0.192], ["S", "4c", 0.1779, 0.25, 0.9537]], "relaxed_in": "r²SCAN+rVV10", "before_relaxation": {"source": "a calculated one from the Alexandria database", "space_group": "Pnma", "cell": {"a": 8.991, "b": 3.85, "c": 14.834}, "sites": [["Y", "4c", 0.0143, 0.25, 0.108], ["Y", "4c", 0.1619, 0.25, 0.5412], ["Y", "4c", 0.3178, 0.25, 0.7909], ["Ag", "4c", 0.4066, 0.25, 0.191], ["S", "4c", 0.1768, 0.25, 0.9527]]}}, "values": {"formation_energy_eV_per_atom": -1.034, "energy_above_hull_meV_per_atom": 34, "cohesive_energy_eV_per_atom": 4.89, "band_gap_eV": 0.0, "states_at_fermi_level_per_eV_per_atom": 0.56, "unenhanced_sommerfeld_coefficient_mJ_per_K2_per_mol_of_atoms": 1.31, "density_g_per_cm3": 5.35, "volume_Å3_per_atom": 25.25, "magnetic_order": "none", "dimensions_of_bonding": 3, "is_polar": false, "nearest_neighbours_Å": {"Y–S": 2.71, "Y–Ag": 2.96}, "neighbours": {"Y1": "3 S at 2.72 Å, 2 Ag at 3.08 and 3.75 Å and 11 Y at 3.62 to 3.86 Å", "Y2": "2 S at 2.74 Å, 2 Ag at 2.96 Å and 4 Y (2 at 3.62 and 2 at 3.71 Å)", "Y3": "1 S at 2.71 Å, 4 Ag at 3.13 Å and 2 Y at 3.62 Å", "Ag": "8 Y (7 at 2.96 to 3.13 and 1 at 3.75 Å)", "S": "6 Y (1 at 2.71, 3 at 2.72 and 2 at 2.74 Å) [SY₆ octahedron, angles 83 to 101°]"}, "shortest_distances_of_other_pairs_Å": {"Ag–Ag": 3.83}, "lowest_mixture_of_other_formulas": [{"formula": "Y6AgS4", "space_group": "Cmcm", "share_of_atoms": 0.55, "formation_energy_eV_per_atom": -1.766, "structure_is_from": "Alexandria"}, {"formula": "Y2Ag", "space_group": "Pnma", "share_of_atoms": 0.45, "formation_energy_eV_per_atom": -0.214, "structure_is_by_analogy": true}], "energy_above_that_mixture_meV_per_atom": 34}, "notes_on_the_results": {"notes": ["Through its 3 S, Y1 shares edges with 3 Y, and corners with 9 Y (Y–S–Y 83 to 174°). Through its 2 S, Y2 shares an edge with 1 Y, and corners with 8 Y (Y–S–Y 83 to 170°). Through its 1 S, Y3 shares corners with 5 Y (Y–S–Y 90 to 174°). That count leaves out Ag.", "The relaxed crystal is itself among the listed phases, one from Alexandria.", "No lower state came from starting with parallel or opposed spins."], "on_the_method": {"known_error": "On compounds with a large volume per atom in our tests, it missed measured formation enthalpies by 0.06 eV per atom and volumes by 1.7% on average. Its competing phases and elements may have used any of our builds. Put on one zero, their energies agreed within 0.13 meV per atom in nine of ten, but about one magnetic run in fifty ended in another state."}}, "run_times": {"relaxation_and_ground_state": ["The learned potential PET-MAD, first guess at the structure, which DFT may not use (20 atoms): 12 s on 4 vCPUs (Intel Xeon).", "r²SCAN+rVV10 single point (20 atoms, 20 k-points, spin-polarised): 79 s on 4 vCPUs (AMD EPYC).", "r²SCAN+rVV10 single point, 10 runs (20 atoms): from 10 s (72 k-points, light settings) to 40 s (72 k-points, spin-polarised, light settings) on 16 vCPUs, summing to 4.0 min.", "r²SCAN+rVV10 relaxation (20 atoms, 84 k-points, 6 steps): 23 s on 16 vCPUs (AMD EPYC).", "r²SCAN+rVV10 single point with band energies (20 atoms, 96 k-points, bands at 128 k-points): 36 s on 16 vCPUs (AMD EPYC).", "Together these used 87 vCPU-minutes."]}}